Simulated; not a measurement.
{"subject": "Diffusion of one Sn adatom on bare Si(100), with buckled dimers (p(2×2))", "series": ["Adatoms on bare Si(100), with buckled dimers (p(2×2)), in which the adatom changes", "Sn adatoms on bare faces of compounds and semiconductors, in which the substrate changes"], "substrate": "The cell has H₁₆Si₅₆ and one adatom, in 10.87 × 10.87 Å at 90°, and is 24.7 Å high. The slab was cut from the bulk crystal, with 7 atomic layers and an H-capped back. The lowest 2 layers and their H are held. Its lattice constants are r²SCAN+rVV10's. The p(2×2) buckling stands in for the real face's closely related c(4×2). The clean slab was relaxed in each semilocal method, also from one random shake, which found nothing lower by over 0.02 eV.", "method": {"r²SCAN+rVV10": "Plane-wave PAW in the DFT code, with a cutoff of 510 eV (the middle of a smooth one), 2 × 2 k-points shifted off Γ, Gaussian smearing of 0.01 eV extrapolated to zero, and a dipole correction. Spin is collinear, with a free moment. Each site and saddle is converged to 0.03 eV/Å on DFT's own forces, and each saddle's DFT curvature along its path is negative or nearly zero, unless a doubt says otherwise. Forces had an SCF tolerance of 1e-6 eV an atom, which is looser than the default. Each energy had the default, and the program's search for lower electronic states.", "rev-vdW-DF2": "Converged in the same way in the same cell, with a cutoff of 510 eV. r²SCAN+rVV10's points didn't give its barriers, so it had a search of its own, from those paths.", "PBEsol": "Converged in the same way in the same cell, with a cutoff of 510 eV. r²SCAN+rVV10's points didn't give its barriers, so it had a search of its own, from those paths.", "HSE06+D3(BJ)": "Single points on r²SCAN+rVV10's structures, at 510 eV, with the search for lower electronic states. D3 has its published weights, under which its coefficients can jump along a path, so the barriers are HSE06's without it. Only each route's highest saddle was repeated.", "search": "The learned potential PET-MAD-S v1.6.0, corrected to this case's 618 r²SCAN+rVV10 points, proposed the structures. From 17 unlike places it found 26 sites and traced 161 paths between sites. Exchange with the surface's atoms isn't covered. Every energy here is DFT's, but which sites a saddle joins, and the stability of each point in other directions, rest on that corrected potential. One more round let routes stop at minima beneath the surface that lie above the lowest site, and gave no clearly lower route on the corrected potential.", "left_out": "The energies have no zero-point or thermal part, and no spin–orbit coupling. The cell is neutral, and the surface has no defects but those named."}, "known_errors": ["Against 87 measured barriers on flat faces, mostly of metals, r²SCAN+rVV10's median error is 26% (0.08 eV), more often too high than too low, which misses our mark of 20%. Between cases that share an adatom or a substrate and differ by over 0.1 eV, it has the right order in 169 of 186 pairs, with a mean error of 47% of the mean difference. The measurements have errors too, and those of different laboratories sometimes differ severalfold. Only 9 of them aren't on metals (Ge(001), Si(001), TiO2(110), graphene), and there the median error is 31% (0.09 eV), or 26% in PBEsol.", "Against 26 measured adsorption energies of metal atoms, nearly all on metals, r²SCAN+rVV10's median error is 26% (0.53 eV; always guessing the measured median gives 15%), and it binds too strongly in 21. That misses our mark of 10%.", "A harder search from other starts, begun on another potential, was made for 19 random cases of this sort (4 slower ones, on the less symmetric faces above all, had not ended, and may do worse). It changed 1 of 18 barriers by over 0.03 eV (+0.12 eV), and 3 more had a value in only one of the searches. Rearranged structures are only met by chance, and it met one over 0.1 eV below the usual search's lowest in 4 of those cases. In one its lowest site was 0.1 eV (3%) lower.", "Thicker or wider slabs of this sort weren't tried with an adatom."], "meanings": "An adsorption energy is from the clean slab and the free atom, and is negative where the atom binds. A barrier for hopping is the highest saddle on the lowest route that was found from the adatom's lowest site to a copy of it, less that site's energy. A structure counts as rearranged, and not as a site, if an atom of the slab has left its place, or if the adatom lies over 2 Å below where it would touch the slab from above (by covalent radii).", "doubts": ["Some of these results are doubtful; see the notes after them."], "energies_eV": {"barrier for hopping, in any other direction": {"r²SCAN+rVV10": 0.46, "PBEsol": 0.504, "HSE06": 0.5}, "adsorption energy": {"r²SCAN+rVV10": -3.484, "rev-vdW-DF2": -3.315, "PBEsol": -3.552, "HSE06+D3(BJ)": -3.474}}, "not_found": ["rev-vdW-DF2 has no barrier for hopping in the easiest direction, as its search ended with no route whose site and highest saddle it had both matched to converged ones.", "PBEsol has no barrier for hopping in the easiest direction, as its search was stopped before it had converged both the site and the saddle.", "The barrier for hopping in the easiest direction isn't given in r²SCAN+rVV10, as the lowest route's climb onto the dimer row has no converged saddle of its own, and those that DFT converged for such a climb all lie above that route's top.", "The barrier for hopping in the easiest direction isn't given in HSE06, as the lowest route's climb onto the dimer row has no converged saddle of its own, and those that DFT converged for such a climb all lie above that route's top."], "agreement_between_methods": ["The adsorption energy spans 0.237 eV among these 4 methods, or 7% of their mean size.", "They agree on the sign of each energy that more than one of them gives."], "rates_per_second": {"about": "At 25, 100, 250 and 400 °C, for crossing one copy of that saddle from the site that its barrier counts from, by transition-state theory with no tunnelling or recrossing. Every method takes r²SCAN+rVV10's prefactors, which treat the adatom alone, on a held slab, as a quantum harmonic oscillator. The prefactors haven't been checked against measurements, and an error of 0.1 eV in a barrier changes a rate 49-fold at 25 °C and 5.6-fold at 400 °C.", "hopping, in any other direction": {"prefactor": "4.3e12, 4.3e12, 4.2e12, 4.2e12 (from vibrations of 1.8, 3.0 and 4.0 THz at the site, and 1.8 and 2.9 THz across the saddle)", "r²SCAN+rVV10": "7.2e4, 2.6e6, 1.6e8, 1.5e9", "PBEsol": "1.3e4, 6.6e5, 5.9e7, 7.1e8", "HSE06": "1.5e4, 7.5e5, 6.5e7, 7.6e8", "fastest_over_slowest": "5.5, 3.9, 2.7, 2.1"}}, "routes_in_r²SCAN+rVV10": {"barrier for hopping, in any other direction": "The route runs across the dimer rows. On the corrected potential the route has 9 moves, of 0.0, 2.2, 2.3, 0.2, 0.6, 0.1, 0.2, 2.3 and 0.2 Å, and advances by (5.4, -5.4) Å. A move of under 0.3 Å is the surface's own rearrangement, such as a dimer's flip."}, "sites_and_saddles_in_r²SCAN+rVV10": {"lowest site": {"nearest_neighbours_A": "2 Si at 2.67, 1 Si at 2.80", "height_over_the_clean_slab's_outermost_atom_A": 0.98, "most_displaced_atom_of_the_slab": "Si, by 0.57 Å", "adatom's_Bader_charge_e": 0.41, "adatom's_Hirshfeld_moment_muB": -0.01, "highest_filled_and_lowest_empty_level_at_the_sampled_k_points_from_the_vacuum_eV": {"r²SCAN+rVV10": [-4.89, -4.32], "HSE06+D3(BJ)": [-5.01, -4.12]}, "atoms_around_the_adatom_A": "Sn 0.00 0.00 0.00; Si 2.38 0.17 -1.20; Si -0.25 -2.36 -1.22; Si 0.62 -0.63 -2.66; Si -0.83 0.83 -3.79; Si -2.29 2.16 -2.45"}, "saddle of the hop in the easiest direction, whose barrier isn't given": {"energy_over_the_lowest_site_eV": 0.322, "nearest_neighbours_A": "1 Si at 2.71, 1 Si at 2.77, 1 Si at 3.10, 1 Si at 3.17", "height_over_the_clean_slab's_outermost_atom_A": 1.63, "most_displaced_atom_of_the_slab": "Si, by 0.62 Å", "adatom's_Bader_charge_e": 0.45, "adatom's_Hirshfeld_moment_muB": 0.13, "cell's_moment_muB": 2.0, "highest_filled_and_lowest_empty_level_at_the_sampled_k_points_from_the_vacuum_eV": {"r²SCAN+rVV10": [-4.7, -4.42], "HSE06+D3(BJ)": [-4.8, -4.25]}, "adatom's_rough_share_of_the_motion_along_the_path": 0.58, "atoms_around_the_adatom_A": "Sn 0.00 0.00 0.00; Si -0.59 -1.86 -1.88; Si 1.93 0.69 -1.86; Si -2.32 -0.19 -2.05; Si 0.27 2.41 -2.04; Si 1.05 -0.95 -3.29; Si -1.55 1.63 -3.26"}, "saddle of the hop in another direction": {"energy_over_the_lowest_site_eV": 0.46, "nearest_neighbours_A": "1 Si at 2.72, 1 Si at 2.96, 1 Si at 3.07", "height_over_the_clean_slab's_outermost_atom_A": 0.73, "most_displaced_atom_of_the_slab": "Si, by 0.83 Å", "adatom's_Bader_charge_e": 0.59, "adatom's_Hirshfeld_moment_muB": 0.01, "cell's_moment_muB": 2.0, "highest_filled_and_lowest_empty_level_at_the_sampled_k_points_from_the_vacuum_eV": {"r²SCAN+rVV10": [-4.81, -4.16], "HSE06+D3(BJ)": [-4.9, -3.97]}, "adatom's_rough_share_of_the_motion_along_the_path": 0.8, "atoms_around_the_adatom_A": "Sn 0.00 0.00 0.00; Si 0.60 -2.49 -0.93; Si 1.63 -0.81 -2.33; Si -2.80 0.95 -0.83; Si -1.26 2.05 -2.27; Si 3.23 0.14 -0.85; Si 0.18 0.63 -3.52; Si -0.26 3.68 -0.85"}, "other site 1": {"energy_over_the_lowest_site_eV": 0.09, "nearest_neighbours_A": "1 Si at 2.66, 1 Si at 2.70, 1 Si at 2.79", "height_over_the_clean_slab's_outermost_atom_A": 0.99, "most_displaced_atom_of_the_slab": "Si, by 0.87 Å", "adatom's_Bader_charge_e": 0.4, "adatom's_Hirshfeld_moment_muB": 0.0, "highest_filled_and_lowest_empty_level_at_the_sampled_k_points_from_the_vacuum_eV": {"r²SCAN+rVV10": [-4.98, -4.55]}, "atoms_around_the_adatom_A": "Sn 0.00 0.00 0.00; Si -2.33 -0.10 -1.27; Si 0.37 2.37 -1.23; Si -0.50 0.64 -2.67; Si 0.97 -0.80 -3.79; Si 2.30 -2.26 -2.46"}, "other site 2": {"energy_over_the_lowest_site_eV": 0.197, "nearest_neighbours_A": "1 Si at 2.65, 1 Si at 2.78, 1 Si at 3.12", "height_over_the_clean_slab's_outermost_atom_A": 1.81, "most_displaced_atom_of_the_slab": "Si, by 0.88 Å", "adatom's_Bader_charge_e": 0.46, "adatom's_Hirshfeld_moment_muB": 0.0, "highest_filled_and_lowest_empty_level_at_the_sampled_k_points_from_the_vacuum_eV": {"r²SCAN+rVV10": [-4.7, -4.5]}, "atoms_around_the_adatom_A": "Sn 0.00 0.00 0.00; Si 0.30 1.48 -2.18; Si 1.91 -0.33 -1.99; Si -2.19 -1.16 -1.91; Si -1.39 0.49 -3.43; Si -0.80 -2.89 -2.64; Si 1.19 -2.03 -3.44"}}, "in_the_other_searches": {"rev-vdW-DF2": {"lowest site": {"nearest_neighbours_A": "1 Si at 2.68, 1 Si at 2.73, 1 Si at 2.83", "size_of_the_adatom's_moment_muB": 0.0}}, "PBEsol": {"lowest site": {"nearest_neighbours_A": "1 Si at 2.66, 1 Si at 2.69, 1 Si at 2.78", "size_of_the_adatom's_moment_muB": 0.0}}}, "clean_surface": {"band_edges_on_a_Γ_centred_2x2_mesh_from_the_vacuum_eV": {"r²SCAN+rVV10": [-5.36, -4.98], "HSE06+D3(BJ)": [-5.52, -4.79]}, "the_same_at_the_k_points_of_the_adatom's_runs,_which_can_miss_the_edges": {"r²SCAN+rVV10": [-5.35, -4.9], "HSE06+D3(BJ)": [-5.51, -4.7]}}, "free_atom": {"moment_muB": {"r²SCAN+rVV10": 2.0, "rev-vdW-DF2": 2.0, "PBEsol": 2.0, "HSE06+D3(BJ)": 2.0}, "has_fractional_occupations_in": ["rev-vdW-DF2", "PBEsol"]}, "notes_on_the_results": {"doubts": ["The search in r²SCAN+rVV10 and PBEsol ended with a site or path that DFT hadn't converged and that might change a barrier.", "The search in rev-vdW-DF2 and PBEsol stopped at its limit of paths or time, with rival routes untraced, so a barrier may be too high.", "At the saddle of the hop in another direction an atom far from the adatom has moved by 0.8 Å, so its energy probably depends on the cell's size.", "At the other site 1 an atom far from the adatom has moved by 0.8 Å, so its energy probably depends on the cell's size.", "At the other site 2 an atom far from the adatom has moved by 0.8 Å, so its energy probably depends on the cell's size.", "For the lowest site, saddle of the hop in the easiest direction, saddle of the hop in another direction and clean slab, the program warned in HSE06+D3(BJ) that D3's coefficients switch near this geometry, which affects the adsorption energy.", "In r²SCAN+rVV10 and HSE06+D3(BJ) the spin differs between a site and its saddle. The barrier assumes that it changes freely, and a crossing of the two states elsewhere on the path could lie higher.", "In r²SCAN+rVV10, PBEsol and HSE06+D3(BJ) the spin differs between a site and its saddle. The barrier assumes that it changes freely, and a crossing of the two states elsewhere on the path could lie higher."]}, "run_times": ["r²SCAN+rVV10 relaxation of a clean slab (72 atoms): 61 s on 16 vCPUs (AMD EPYC).", "search for sites and paths on the learned potential PET-MAD-S v1.6.0 (73 atoms): 199 s on 8 vCPUs (AMD EPYC).", "r²SCAN+rVV10 single points that steer the search in the DFT code, 79 runs (73 atoms): 54 to 707 s each on 16 vCPUs (AMD EPYC, AMD EPYC 9755, Intel Xeon, Intel Xeon 6975P-C, Intel Xeon Platinum 8488C).", "search for sites and paths on the learned potential PET-MAD-S v1.6.0, corrected to the DFT points so far (73 atoms): 2,158 s on 8 vCPUs (AMD EPYC).", "search for sites and paths on the learned potential PET-MAD-S v1.6.0, corrected to the DFT points so far, 27 runs (73 atoms): 1,358 to 9,185 s each on 16 vCPUs (AMD EPYC, Intel Xeon).", "r²SCAN+rVV10 points that settle a minimum, and its search for lower states, in the DFT code, 6 runs (73 atoms): 254 to 908 s each on 16 vCPUs (Intel Xeon, Intel Xeon 6975P-C).", "r²SCAN+rVV10 points that settle a saddle, and its search for lower states, in the DFT code, 34 runs (73 atoms): 176 to 1,782 s each on 16 vCPUs (AMD EPYC, AMD EPYC 9755, Intel Xeon, Intel Xeon 6975P-C, Intel Xeon Platinum 8259CL).", "r²SCAN+rVV10 points that settle a saddle, and its search for lower states, in the DFT code, 20 runs (73 atoms): 37 to 214 s each on one H100.", "r²SCAN+rVV10 single points that steer the search in the DFT code, 8 runs (73 atoms): 13 to 22 s each on one H100.", "r²SCAN+rVV10 single point of a clean slab, with the search for lower states, in the DFT code (72 atoms): 67 s on 16 vCPUs (AMD EPYC).", "r²SCAN+rVV10 states of a free atom in the DFT code (1 atoms): 259 s on 8 vCPUs (AMD EPYC).", "r²SCAN+rVV10 single point of a clean slab, for its band edges, in the DFT code (72 atoms): 7 s on one H100.", "r²SCAN+rVV10 single points for the adatom's vibrations in the DFT code, 4 runs (73 atoms): 18 to 23 s each on one H100.", "rev-vdW-DF2 relaxation of a clean slab, 2 runs (72 atoms): 26 to 85 s each on 16 vCPUs (AMD EPYC).", "rev-vdW-DF2 single point of a clean slab, with the search for lower states, in the DFT code (72 atoms): 47 s on 16 vCPUs (AMD EPYC).", "rev-vdW-DF2 states of a free atom in the DFT code (1 atoms): 86 s on 8 vCPUs (AMD EPYC).", "rev-vdW-DF2 points that settle a saddle, and its search for lower states, in the DFT code, 8 runs (73 atoms): 30 to 83 s each on one H100.", "rev-vdW-DF2 points that settle a minimum, and its search for lower states, in the DFT code, 3 runs (73 atoms): 25 to 53 s each on one H100.", "PBEsol relaxation of a clean slab, 2 runs (72 atoms): 13 to 61 s each on 16 vCPUs (AMD EPYC).", "PBEsol single point of a clean slab, with the search for lower states, in the DFT code (72 atoms): 36 s on 16 vCPUs (AMD EPYC).", "PBEsol states of a free atom in the DFT code (1 atoms): 78 s on 8 vCPUs (AMD EPYC).", "PBEsol points that settle a saddle, and its search for lower states, in the DFT code, 8 runs (73 atoms): 31 to 74 s each on one H100.", "PBEsol points that settle a minimum, and its search for lower states, in the DFT code, 3 runs (73 atoms): 39 to 68 s each on one H100.", "HSE06+D3(BJ) single point of a clean slab, with the search for lower states, in the DFT code (72 atoms): 26 s on one H100.", "HSE06+D3(BJ) states of a free atom in the DFT code (1 atoms): 126 s on 8 vCPUs (AMD EPYC).", "HSE06+D3(BJ) single point of a clean slab, for its band edges, in the DFT code (72 atoms): 10 s on one H100.", "HSE06+D3(BJ) single points, with the search for lower states, in the DFT code, 2 runs (73 atoms): 66 to 71 s each on one H100.", "r²SCAN+rVV10 points that settle a minimum, and its search for lower states, in the DFT code, 6 runs (73 atoms): 24 to 107 s each on one H100.", "rev-vdW-DF2 single points that steer the search in the DFT code, 12 runs (73 atoms): 14 to 17 s each on one H100.", "PBEsol single points that steer the search in the DFT code, 12 runs (73 atoms): 12 to 15 s each on one H100."]}